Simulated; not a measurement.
{"formula": "C12H18O4", "space_group": "Cc", "property": "refractive index and optical absorption", "method": {"name": "r²SCAN+rVV10 by independent particles, moved to HSE06's gap, without excitons, local fields, phonons or spin–orbit coupling", "program": "dft", "known_error": "In our tests on three crystals of molecules or rare-gas atoms the refractive index was 6 to 9% too high, partly because their relaxed cells are denser than the measured ones."}, "notes": ["Local fields, which are strong in a molecule or a molecular ion, would lower the index most along its bonds, and can halve the birefringence, though they hardly changed a carbonate's.", "The onsets rest on HSE06's gap, which is too narrow in such crystals, and leave out excitons, which lower a real edge and so take back much of that error, or reverse it. In our two tests, that gap lay 0.3 and 0.4 eV above the measured edge of absorption.", "Coordinates of k are in the reciprocal axes of the conventional cell.", "The remaining notes are on the crystal's structure and ground state.", "In a crystal of molecules, the gap in r²SCAN+rVV10 was typically 35 to 45% narrower than by G₀W₀ in our tests."], "caution": "Some of these results are doubtful; see the notes after them.", "values": {"refractive_index_at_long_wavelengths": 1.64, "electronic_permittivity": 2.7, "refractive_index_at_589_nm": 1.67, "refractive_index_at_589_nm_by_polarisation": {"at 56° from a": 1.59, "along b": 1.7, "at 30° from c": 1.71}, "birefringence_at_long_wavelengths": 0.099, "birefringence_at_589_nm": 0.12, "abbe_number": 35, "onset_of_direct_absorption_at_1_per_μm_eV": 4.73, "onset_above_band_gap_eV": 0.0, "onset_of_direct_absorption_at_10_per_μm_eV": 4.75, "direct_absorption_at_589_nm_per_μm": 0, "efficiency_of_an_ideal_solar_cell_0.5_μm_thick_by_direct_absorption_percent": 0.0}, "structure": {"cell": {"a": 7.799, "b": 20.604, "c": 7.653, "beta": 115.8}, "sites": [["C", "4a", 0, 0.0372, 0], ["C", "4a", 0.0296, 0.3682, 0.8604], ["C", "4a", 0.0596, 0.1076, 0.0193], ["C", "4a", 0.1936, 0.3641, 0.8033], ["C", "4a", 0.193, 0.1834, 0.2536], ["C", "4a", 0.2466, 0.2021, 0.4621], ["C", "4a", 0.2931, 0.1514, 0.6176], ["C", "4a", 0.3493, 0.1605, 0.1968], ["C", "4a", 0.3544, 0.0898, 0.6384], ["C", "4a", 0.4127, 0.0476, 0.5218], ["C", "4a", 0.4356, 0.3523, 0.342], ["C", "4a", 0.4948, 0.0643, 0.4069], ["H", "4a", 0.0057, 0.0154, 0.8729], ["H", "4a", 0.0367, 0.4742, 0.8367], ["H", "4a", 0.0683, 0.3373, 0.9889], ["H", "4a", 0.0948, 0.0107, 0.1292], ["H", "4a", 0.1305, 0.2278, 0.1704], ["H", "4a", 0.1348, 0.263, 0.5818], ["H", "4a", 0.1537, 0.3873, 0.6615], ["H", "4a", 0.2701, 0.1702, 0.7385], ["H", "4a", 0.3201, 0.3892, 0.9083], ["H", "4a", 0.2891, 0.351, 0.3252], ["H", "4a", 0.3737, 0.2892, 0.8561], ["H", "4a", 0.3689, 0.2353, 0.5057], ["H", "4a", 0.3896, 0.2013, 0.1306], ["H", "4a", 0.3626, 0.0668, 0.77], ["H", "4a", 0.3541, 0.466, 0.4839], ["H", "4a", 0.3953, -0.004, 0.5402], ["H", "4a", 0.4376, 0.3741, 0.2131], ["H", "4a", 0.4904, 0.3029, 0.354], ["O", "4a", 0.0566, 0.1327, 0.1907], ["O", "4a", 0.0893, 0.2399, 0.4553], ["O", "4a", 0.2344, 0.2972, 0.7934], ["O", "4a", 0.2553, 0.1123, 0.0512]], "relaxed_in": "r²SCAN+rVV10", "starting_structure": "a measured one from the Crystallography Open Database"}, "ground_state": {"method": "r²SCAN+rVV10", "program": "dft", "energy_above_hull_meV_per_atom": 204, "magnetic_order": "none"}, "notes_on_the_results": {"notes": ["Every transition is moved up by 0.90 eV, which makes the least direct gap 4.73 eV, as in HSE06. That is also its band gap.", "The transition across r²SCAN+rVV10's least direct gap, at the zone-boundary point k = (0, 1, 0), is weak: its Kane energy 2|p|²/m is 0.98 eV, as a mean over polarisations. That is summed over the 2 transitions within about 0.03 eV of the lowest. The first transition at that point whose mean Kane energy is 1 eV or more lies 0.10 eV higher. But absorption is strong just above that gap, so the transition across the least direct gap doesn't describe the edge.", "Some polarisation reaches 1 per μm at 4.73 eV, but from 5.08 to 5.35 eV none does, and only at 5.41 eV do they all. The first polarisation lies along b and the last along b, 0° apart. In between, the strongest absorption falls back to 0.00 per μm, at 5.09 eV.", "Up to 12 eV, the mean ε₂, smoothed by 0.1 eV, has peaks of 3.7 at 4.8 eV, 0.47 at 5.7 eV, 1.7 at 6.8 eV and 1.1 at 7.5 eV.", "A weaker band lies below the main absorption, and the onset at 1 per μm may be either's.", "The remaining notes are on the crystal's structure and ground state.", "Its volume ends 7% smaller than in the measured structure from which it began. The calculation leaves out thermal and zero-point expansion."]}, "run_times": {"this_property": ["HSE06 single point with band energies (68 atoms, 12 k-points, bands at 4 k-points): 27 s on 16 vCPUs (AMD EPYC).", "r²SCAN+rVV10 single point with independent-particle optics (68 atoms, 40 k-points, 237 bands, k·p interpolation between the k-points): 32 s on 16 vCPUs (AMD EPYC).", "r²SCAN+rVV10 single point with independent-particle optics (68 atoms, 40 k-points, 1 k-point for the optics, 97 empty bands): 64 s on 16 vCPUs (AMD EPYC).", "Together these used 33 vCPU-minutes."]}}